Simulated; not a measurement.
{"formula": "SnGe2O6", "space_group": "C2/c", "property": "band gap", "method": {"name": "HSE06, without phonons or spin–orbit coupling, but for the values that name the coupling", "program": "dft"}, "notes": ["The change that spin–orbit coupling makes to the gap is from HSE06 made self-consistent with it.", "Coordinates of k are in the reciprocal axes of the conventional cell."], "values": {"band_gap_eV": 4.22, "gap_type": "indirect", "valence_top_at": "zone-boundary point k = (1, 0, 0)", "conduction_bottom_at": "Γ", "least_direct_gap_eV": 4.33, "least_direct_gap_at": "Γ", "band_gap_with_spin_orbit_eV": 4.22, "least_direct_gap_with_spin_orbit_eV": 4.33}, "structure": {"cell": {"a": 9.994, "b": 9.06, "c": 5.605, "beta": 109.53}, "sites": [["Sn", "4e", 0, 0.1014, 0.25], ["Ge", "8f", 0.1979, 0.4127, 0.2429], ["O", "8f", 0.1125, 0.07, 0.6367], ["O", "8f", 0.1306, 0.4908, 0.4617], ["O", "8f", 0.1507, 0.2291, 0.2036]], "relaxed_in": "r²SCAN", "starting_structure": "a calculated one from the Materials Project"}, "ground_state": {"method": "r²SCAN", "program": "dft", "energy_above_hull_meV_per_atom": 78, "band_gap_eV": 3.06, "band_gap_with_spin_orbit_eV": 3.06, "magnetic_order": "none"}, "notes_on_the_results": {"on_the_method": {"known_error": "In our tests on crystals other than halides to which it gave 4 to 6 eV, HSE06 missed 14 measured band gaps by 0.4 eV on average, nearly always too narrow, and 28 edges of absorption by as much, either way."}}, "run_times": {"this_property": ["HSE06 single point (18 atoms, 24 k-points): 13 s on 16 vCPUs (Intel Xeon).", "HSE06 single point with band energies (18 atoms, 18 k-points, bands at 1 k-point): 18 s on 16 vCPUs (AMD EPYC).", "HSE06+SOC single point with band energies (18 atoms, 18 k-points, bands at 1 k-point): 3.0 min on 16 vCPUs (AMD EPYC).", "Together these used 56 vCPU-minutes."]}}